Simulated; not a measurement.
{"formula": "CsLi2Cl2F", "space_group": "Cmcm", "property": "spin–orbit splittings at the band edges", "method": {"name": "r²SCAN with spin–orbit coupling", "program": "dft", "known_error": "In our tests on 11 semiconductors with no atom heavier than tellurium, r²SCAN's split-off energies were typically 5% under the measured ones (in Carrier and Wei, arXiv:cond-mat/0403409), while its gaps are usually too narrow, and its spin splittings have had only one test against measurement (Sakano et al., arXiv:1205.3005)."}, "notes": ["The bands, and so the gap, were made self-consistent with spin–orbit coupling, with no atom moved.", "The crystal has an inversion, which with time reversal keeps every level twofold, so no band's spins are split.", "Coordinates of k are in the reciprocal axes of the conventional cell.", "The remaining notes are on the crystal's structure and ground state.", "The gap of a halide in r²SCAN+rVV10 is typically 25 to 35% too narrow, by our tests."], "values": {"r²SCAN_gap_without_the_coupling_eV": 6.11, "r²SCAN_gap_with_the_coupling_eV": 6.11, "valence_top_at": "near k = (0.58, 0, 0)", "conduction_bottom_at": "Γ", "valence_spin_splitting_meV": 0, "valence_spin_splitting_coefficient_α_eV_Å": 0, "conduction_spin_splitting_meV": 0, "conduction_spin_splitting_coefficient_α_eV_Å": 0}, "structure": {"cell": {"a": 9.377, "b": 11.223, "c": 5.372}, "sites": [["Cs", "4c", 0, 0.1664, 0.25], ["Li", "8e", 0.3676, 0, 0], ["Cl", "8g", 0.2244, 0.8813, 0.25], ["F", "4c", 0, 0.5406, 0.25]], "relaxed_in": "r²SCAN+rVV10", "starting_structure": "a calculated one from the Alexandria database"}, "ground_state": {"method": "r²SCAN+rVV10", "program": "dft", "energy_above_hull_meV_per_atom": 71, "magnetic_order": "none"}, "notes_on_the_results": {"notes": ["Without the coupling, neither edge is a threefold level that lies clear of the other bands, so no split-off energy is given."]}, "run_times": {"this_property": ["r²SCAN single point, 2 runs (12 atoms): 8 s (128 k-points) and 9 s (48 k-points) on 4 vCPUs (Intel Xeon).", "r²SCAN single point with band energies (12 atoms, 48 k-points, bands at 67 k-points): 6 s on 16 vCPUs (Intel Xeon).", "r²SCAN single point with band energies (12 atoms, 48 k-points, bands at 29 k-points): 13 s on 4 vCPUs (Intel Xeon).", "r²SCAN+SOC single point with band energies (12 atoms, 48 k-points, with a search for the band edges over many further k-points): 10 s on 16 vCPUs (Intel Xeon).", "Together these used 6.3 vCPU-minutes."]}}